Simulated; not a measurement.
{"formula": "C6H3Ag2ClO4S", "space_group": "P2_1/c", "property": "effective masses", "method": {"name": "r²SCAN+rVV10 without spin–orbit coupling or phonons, as the bare bands' conductivity masses, averaged over each edge's carriers at 300 K", "program": "The DFT code and BoltzTraP2 26.3.1", "known_error": "We have no test on bands as narrow as its holes', whose masses depend strongly on the functional, and whose real carriers often hop as small polarons, while in our tests the electrons' masses of 12 semiconductors were 8% off HSE06's."}, "notes": ["The layers lie in the bc plane.", "A carrier's mass is the harmonic mean over directions.", "The distance to the next band is the least at one k-point, among the states within 0.1 eV of the edge.", "A density-of-states mass gives the effective density of states at 300 K, and can lie under the conductivity mass where a band isn't parabolic.", "Values are capped at 50 mₑ. A heavier mass is only rough, and the interpolation's noise can make it far too light.", "Coordinates of k are in the reciprocal axes of the conventional cell.", "The remaining notes are on the crystal's structure and ground state.", "r²SCAN+rVV10 puts Cu's and Ag's filled d levels too high, so such a compound's gap is typically 0.6 to 1.1 eV too narrow, and can close."], "caution": "Some of these results are doubtful; see the notes after them.", "values": {"electron_mass_mₑ": 1.6, "electron_masses_by_direction_mₑ": {"along b": 0.97, "along c": 1.1, "normal to the bc plane": "over 50"}, "electron_mass_within_layers_mₑ": 1.0, "electron_density_of_states_mass_mₑ": 2.2, "effective_density_of_conduction_states_at_300_K_per_cm3": 8.3e+19, "conduction_bottom_at": "Γ", "distance_to_the_next_conduction_band_eV": 0.31, "hole_mass_mₑ": 8.9, "hole_masses_by_direction_mₑ": {"at 6° from [10−1]": 5.3, "at 20° from the normal to the ab plane": 11, "along b": 18}, "hole_mass_within_layers_mₑ": 12, "hole_density_of_states_mass_mₑ": 7.7, "effective_density_of_valence_states_at_300_K_per_cm3": 5.3e+20, "valence_top_at": "zone-boundary point k = (0.5, 0, 0)", "distance_to_the_next_valence_band_eV": 0.0}, "structure": {"cell": {"a": 11.687, "b": 11.706, "c": 5.98, "beta": 92.59}, "sites": [["Ag", "4e", 0.0299, 0.1398, 0.2843], ["Ag", "4e", 0.1469, 0.6495, 0.6175], ["H", "4e", 0.3108, 0.7294, 0.9182], ["H", "4e", 0.3065, 0.1892, 0.5259], ["H", "4e", 0.4364, 0.6058, 0.6983], ["C", "4e", 0.2304, 0.5914, 0.0892], ["C", "4e", 0.2336, 0.0289, 0.6176], ["C", "4e", 0.3054, 0.637, 0.9323], ["C", "4e", 0.3073, 0.098, 0.5005], ["C", "4e", 0.3773, 0.0492, 0.3469], ["C", "4e", 0.3782, 0.5681, 0.8134], ["O", "4e", 0.0216, 0.076, 0.6953], ["O", "4e", 0.1526, 0.0468, 0.0195], ["O", "4e", 0.1646, 0.6586, 0.2035], ["O", "4e", 0.1672, 0.2184, 0.7912], ["S", "4e", 0.1386, 0.0973, 0.7943], ["Cl", "4e", 0.4616, 0.1377, 0.1887]], "relaxed_in": "r²SCAN+rVV10", "starting_structure": "a measured one from the Crystallography Open Database"}, "ground_state": {"method": "r²SCAN+rVV10", "program": "dft", "energy_above_hull_meV_per_atom": 324, "magnetic_order": "none"}, "notes_on_the_results": {"notes": ["The conduction band comes within 0.02 eV of its bottom at the zone-boundary point k = (0.5, 0, 0) too.", "Electrons, whose edge lies at Γ: 0.97 mₑ along b, 1.13 along c and 150 normal to the bc plane, with a harmonic mean of 1.56. Within the layers the mass runs from 0.97 mₑ along b to 1.13 along c, with a harmonic mean of 1.04. Their band comes within 0.02 eV of that edge at the zone-boundary point k = (0.5, 0, 0), where the gap counts as direct. Their density-of-states mass, with all bands and valleys, is 2.21 mₑ. At the edge's own wavevector, the next band lies 0.52 eV higher. Among the states within 0.1 eV of the edge, that vertical distance falls to about 0.31 eV.", "HSE06 puts the valence top at Γ, so the holes' masses may differ from these."]}, "run_times": {"this_property": ["r²SCAN+rVV10 single point with band energies, 6 runs (68 atoms, 12 k-points): from 28 s (bands at 26 k-points) to 4.1 min (bands at 320 k-points) on 16 vCPUs (AMD EPYC), summing to 13 min.", "BoltzTraP2, band interpolation and Boltzmann transport (68 atoms, 6 bands, 613 irreducible k-points): 8 s on 4 vCPUs (AMD EPYC).", "Together these used 3.6 vCPU-hours."]}}